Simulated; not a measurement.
{"formula": "HgGa2Se3S", "space_group": "P1", "property": "Bader charges", "method": {"name": "r²SCAN+rVV10, with Bader's analysis of the density", "program": "our DFT code", "known_error": "In our tests on over 100 crystals, our DFT code's and VASP's mean charges of an element differed by 0.01 e in the median, and by about 0.3 e at most, in perchlorates, where our DFT code's match a calculation with all the electrons."}, "notes": ["A Bader charge is not an oxidation state: in a salt it's usually smaller, and in an alloy it also counts how the atoms share the space.", "Our own script averages the atoms' charges, and gives any maximum of the density on a bond between two like atoms of a non-metal or metalloid to those atoms.", "The values leave out spin–orbit coupling.", "The remaining notes are on the crystal's structure and ground state.", "The gap in r²SCAN+rVV10 is typically 20 to 30% too narrow, by our tests."], "structure": {"cell": {"a": 5.682, "b": 5.729, "c": 6.647, "alpha": 115.34, "beta": 114.49, "gamma": 90.75}, "sites": [["Hg", "1a", 0, 0, 0], ["Ga", "1a", 0.2508, 0.741, 0.4942], ["Ga", "1a", 0.4926, 0.4952, 0.0028], ["Se", "1a", 0.1141, 0.576, 0.7174], ["Se", "1a", 0.5998, 0.1371, 0.7192], ["Se", "1a", 0.8617, 0.8769, 0.2837], ["S", "1a", 0.3974, 0.4049, 0.2683]], "relaxed_in": "r²SCAN+rVV10", "starting_structure": "a calculated one from the Open Quantum Materials Database"}, "values": {"mean_charges_e": {"Hg": 0.46, "Ga": 1.13, "Se": -0.64, "S": -0.82}, "mean_basin_volumes_Å3": {"Hg": 25.3, "Ga": 14.1, "Se": 30.6, "S": 27.9}}, "ground_state": {"method": "r²SCAN+rVV10", "program": "our DFT code", "energy_above_hull_meV_per_atom": 3, "magnetic_order": "none"}, "run_times": {"this_property": ["Our DFT code, r²SCAN+rVV10 single point with Bader charges (7 atoms, 280 k-points): 34 s on 16 vCPUs (Intel Xeon)."]}}